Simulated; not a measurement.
{"formula": "BaTiF6", "space_group": "R-3m", "property": "refractive index and optical absorption", "method": {"name": "r²SCAN by independent particles, moved to HSE06's gap, without excitons, local fields, phonons or spin–orbit coupling", "program": "dft", "known_error": "In our tests on 54 crystals with direct gaps over 1.2 eV, it missed the refractive index measured below the gap by 3% on average, while Abbe numbers were about a quarter too high, and absorption near the edge was often only half the measured."}, "notes": ["The onsets share the error of HSE06's gap. We have no test on such crystals, and in our tests on other compounds of early transition metals HSE06 was usually wider than the measured gap, mostly an edge of absorption, by 0.4 to 1.0 eV.", "The remaining notes are on the crystal's structure and ground state.", "The gap of a halide in r²SCAN is typically 25 to 35% too narrow, by our tests."], "structure": {"cell": {"a": 7.407, "c": 7.223}, "sites": [["Ba", "3a", 0, 0, 0], ["Ti", "3b", 0, 0, 0.5], ["F", "18h", 0.1163, 0.8837, 0.6562]], "relaxed_in": "r²SCAN", "starting_structure": "a calculated one from the Materials Project"}, "values": {"refractive_index_at_long_wavelengths": 1.59, "electronic_permittivity": 2.53, "refractive_index_at_589_nm": 1.6, "refractive_index_at_589_nm_by_polarisation": {"across c": 1.6, "along c": 1.62}, "birefringence_at_long_wavelengths": 0.028, "birefringence_at_589_nm": 0.029, "abbe_number": 57, "onset_of_direct_absorption_at_1_per_μm_eV": 6.92, "onset_above_band_gap_eV": 0.2, "onset_of_direct_absorption_at_10_per_μm_eV": 7.13, "direct_absorption_at_589_nm_per_μm": 0, "efficiency_of_an_ideal_solar_cell_0.5_μm_thick_by_direct_absorption_percent": 0.0}, "ground_state": {"method": "r²SCAN", "program": "dft", "energy_above_hull_meV_per_atom": 0, "magnetic_order": "none"}, "notes_on_the_results": {"notes": ["Every transition is moved up by 1.67 eV, which makes the least direct gap 6.84 eV, as in HSE06. The band gap in HSE06 is 6.71 eV, and without phonons nothing is absorbed between the two.", "The transition across r²SCAN's least direct gap, at Γ, is forbidden or nearly so: its Kane energy 2|p|²/m is under 0.01 eV. The first transition at that point whose mean Kane energy is 1 eV or more lies 0.48 eV higher.", "The polarisations' onsets lie close together: their spread, from where one reaches 1 per μm to where all do, is 0.07 eV.", "Up to 14 eV, the mean ε₂, smoothed, has 5 peaks, of which the lowest in energy and the most prominent are 4.5 at 8.1 eV, 3.3 at 10.5 eV, 2.9 at 11.5 eV and 2.5 at 12.9 eV."]}, "run_times": {"this_property": ["HSE06 single point with band energies (8 atoms, 54 k-points, bands at 1 k-point): 8 s on 16 vCPUs (AMD EPYC).", "r²SCAN single point with independent-particle optics, 2 runs (8 atoms, 175 k-points): 4 s (1 k-point for the optics, 26 empty bands) and 97 s (35 empty bands) on 4 vCPUs (AMD EPYC).", "Together these used 8.9 vCPU-minutes."]}}